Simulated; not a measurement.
{"material": "amorphous SiO₂/largely crystalline HfO₂ with an oxide layer of 75% Yb and 25% In", "family": "dipole layers between amorphous silica and largely crystalline hafnia", "design": {"dopant": "Yb", "codopant": "In", "share": 25}, "added_cations_1e14_per_cm2": {"In": 1.81, "Yb": 5.44}, "method": "Learned potentials made this structure. NEP89 quenched the two films, and PET-MAD relaxed them, and then, with every mass set to 25 u, melted the middle of the stack at 5000 K, held it at 3200 K for 4.5 ps, cooled it to 1400 K in 9 ps and then to 100 K, and relaxed it. r²SCAN in VASP at 420 eV (PAW, Γ point, dipole correction) then relaxed it for up to 12 steps, towards 0.12 eV/Å. Atoms tagged 0 stayed where the potentials put them, and those tagged 2 moved as one body. A threshold shift is the vacuum step of a blank, which is the same stack with a layer of HfO₂, less this stack's. The learned potential is poor for open 4f shells, so it melted Lu in place of Yb, and only the DFT relaxation tells the two apart. There Yb is trivalent, with its 4f electrons held in the core, so their levels are left out of the gap. Our DFT code has no PAW file of Eu, Gd or Yb with 4f in the core, so VASP calculated these cells. The undoped ones are our DFT code's.", "check_against_measurements": "This method missed its check: for six elements, differences between mean shifts were 0.32 V off, where 0.25 was allowed and predicting no change gives 0.44. That supports a large change's direction, and not its size. The other quantities are unchecked. No measured shift was compared for In. No measured shift was compared for Yb.", "limits": "There is no silicon channel, gate metal or fixed charge, and the layer was put at the interface by hand. The potentials have no explicit long-range electrostatics. PET-MAD's energies favour large dipoles more than r²SCAN's do, so it probably exaggerates differences between layers. The slab's free faces can set its gap. The melt's height is fixed by an assumed volume for each oxide, which the added thickness mostly repeats.", "note": "This is one small glass. Its step scatters from glass to glass by 0.6 to 1.2 V, depending on the layer, so only the mean of many is a prediction. A state's shares are of its weight inside VASP's PAW spheres, and another division would give other shares.", "zero_of_the_shifts": "The blank only adds HfO₂ to HfO₂, which should shift nothing, yet its vacuum step lies 0.26 ± 0.05 V from that of the stack with no layer, for an unknown cause. So the zero of these shifts is unsure by about that much, and those from the blank were mostly more negative than the measured ones. This layer's mean shift is negative from the blank and positive from the stack with no layer, so the calculation doesn't show which way it moves a threshold.", "threshold_shift_of_all_cells_V": {"mean": -0.165, "standard_error": 0.072, "cells": 125, "mean_from_the_stack_with_no_layer": 0.103}, "r2SCAN": {"vacuum_step_hafnia_less_silica_eV": -0.243, "slab_gap_eV": 3.115, "highest_filled_state_shares": {"Si": 0.0, "O": 0.94, "Hf": 0.06, "Yb": 0.0, "In": 0.0}, "lowest_empty_state_shares": {"Si": 0.0, "O": 0.27, "Hf": 0.36, "Yb": 0.03, "In": 0.35}, "threshold_shift_V": -1.69, "largest_force_left_eV_per_angstrom": 0.23, "dopants": {"In": {"effective_coordination_number": 5.24, "oxygen_bond_angstrom": 2.17, "share_of_its_oxygens_on_Si": 0.17, "share_of_its_oxygens_on_Hf": 0.83}, "Yb": {"effective_coordination_number": 5.36, "oxygen_bond_angstrom": 2.215, "share_of_its_oxygens_on_Si": 0.44, "share_of_its_oxygens_on_Hf": 0.6}}, "Si_O_Si_bridges": 43, "oxygens_on_one_Si": 10, "O_O_bonds": 0}, "structure_from_the_learned_potentials": {"cell_angstrom": [10.5, 10.5, 29.0], "elements": "Si O O O O Si Si O O O Si O Si O O Si Si O Si Si O O O O O O O Si O O Si O O O O O O O Si O Si Si O O Si O Si O O O O Si O O O O Si O O O Si O O Si O O Si O O Si Si Si O Hf Hf O O O O O O O O Hf O Hf O O O O O Hf O Hf O Hf O O O O O Hf Hf O O Hf Hf O O O O O Hf Hf O O O O Hf Hf O O O O Hf Hf O O O O Hf Hf O O Hf Hf O Hf Hf O O O Hf O O O Yb O Yb Yb O O Yb O O O O Yb Yb In O O In O", "tags": "00000101101101110010101010110010110000110110010101101101111000011010010022122212111111222121212112212111221211122211112212211211122222211221221111111111111111111111", "positions_angstrom": [[2.89, 8.423, 5.736], [7.888, 6.806, 6.084], [8.286, 2.009, 7.062], [9.665, 8.575, 5.588], [4.387, 8.602, 5.161], [9.621, 1.274, 13.015], [6.776, 9.222, 8.618], [4.067, 3.253, 9.782], [3.983, 3.94, 13.836], [8.072, 8.752, 7.754], [5.15, 0.755, 14.044], [10.222, 4.915, 10.399], [1.938, 3.24, 6.803], [7.13, 10.317, 9.815], [8.428, 7.131, 12.84], [9.275, 6.09, 9.793], [1.843, 8.073, 8.277], [3.144, 2.26, 6.323], [0.702, 8.504, 10.772], [1.388, 6.0, 6.278], [6.131, 2.037, 10.47], [4.971, 0.527, 5.571], [1.989, 6.036, 11.439], [1.742, 9.541, 5.379], [7.826, 6.141, 10.502], [8.966, 5.626, 8.272], [10.077, 7.452, 10.226], [7.197, 6.68, 11.885], [0.643, 9.047, 7.736], [0.4, 2.81, 6.499], [0.25, 1.003, 10.128], [2.182, 4.626, 6.04], [3.958, 7.585, 11.151], [8.804, 2.441, 13.776], [7.006, 9.18, 5.326], [5.868, 2.868, 6.015], [1.496, 6.551, 7.809], [10.315, 5.756, 5.98], [2.751, 7.258, 12.184], [6.005, 8.024, 9.452], [8.16, 8.385, 6.159], [6.112, 0.521, 10.982], [6.126, 0.669, 12.627], [10.125, 0.452, 6.108], [8.85, 5.644, 6.649], [1.869, 1.41, 10.046], [0.329, 9.528, 6.198], [2.002, 8.329, 9.81], [4.987, 1.571, 8.074], [9.916, 1.684, 11.361], [0.408, 4.572, 12.968], [9.874, 1.693, 7.08], [0.103, 9.949, 10.524], [4.823, 10.023, 10.796], [2.157, 7.042, 5.301], [3.541, 1.187, 13.992], [5.227, 8.445, 10.806], [1.889, 3.584, 11.154], [5.358, 9.751, 14.619], [5.635, 9.435, 7.491], [4.702, 1.822, 6.482], [6.578, 3.609, 8.377], [3.113, 8.473, 7.353], [0.907, 4.867, 11.469], [0.695, 1.318, 13.593], [1.97, 3.516, 8.388], [2.489, 2.896, 9.782], [10.328, 1.296, 8.565], [8.047, 4.34, 6.185], [5.466, 2.688, 9.163], [7.188, 3.207, 6.907], [5.518, 9.542, 5.877], [3.615, 2.043, 22.012], [0.115, 0.573, 23.405], [9.134, 4.003, 18.326], [7.111, 2.043, 22.016], [5.36, 4.53, 23.782], [5.366, 6.971, 23.832], [3.859, 8.287, 17.76], [5.367, 9.78, 23.778], [8.875, 10.337, 13.25], [2.238, 5.908, 19.491], [8.951, 8.164, 20.212], [3.692, 7.672, 19.533], [0.255, 1.123, 18.648], [10.307, 8.253, 16.293], [0.112, 4.571, 21.824], [0.109, 7.294, 22.019], [0.12, 9.822, 21.82], [3.49, 6.968, 13.574], [1.868, 9.777, 23.776], [7.128, 6.215, 16.334], [3.612, 4.571, 21.826], [3.64, 4.403, 19.7], [0.113, 2.045, 22.018], [0.361, 6.861, 19.757], [8.787, 2.85, 20.12], [3.613, 7.292, 22.022], [8.861, 4.53, 23.78], [8.434, 2.291, 17.169], [7.117, 7.29, 22.013], [1.732, 2.378, 18.293], [5.068, 5.563, 14.086], [3.331, 3.781, 17.826], [1.867, 1.719, 23.828], [3.616, 0.573, 23.403], [1.608, 5.346, 16.48], [8.859, 6.975, 23.839], [3.35, 6.014, 16.004], [0.595, 3.971, 17.812], [8.685, 4.94, 16.614], [3.619, 9.817, 21.821], [7.113, 5.824, 23.409], [8.861, 3.16, 22.307], [9.179, 5.606, 19.557], [7.01, 7.094, 18.196], [4.917, 5.964, 19.721], [0.495, 7.069, 17.773], [7.112, 0.575, 23.407], [8.863, 8.41, 22.304], [7.368, 0.404, 18.905], [1.861, 4.527, 23.78], [8.867, 9.783, 23.772], [5.219, 3.02, 20.214], [9.228, 0.526, 17.67], [1.862, 8.408, 22.304], [5.842, 7.219, 15.113], [7.025, 3.999, 18.637], [2.676, 1.394, 16.805], [5.361, 1.723, 23.834], [5.362, 3.162, 22.307], [5.366, 8.408, 22.305], [1.857, 6.969, 23.834], [7.114, 9.82, 21.824], [0.108, 5.823, 23.41], [7.386, 8.844, 19.261], [2.148, 3.029, 20.123], [1.864, 3.161, 22.304], [3.61, 5.822, 23.412], [1.795, 8.281, 20.175], [8.861, 1.723, 23.834], [7.114, 4.568, 21.825], [6.987, 2.254, 19.674], [10.212, 10.378, 16.052], [5.804, 1.88, 15.046], [6.444, 8.214, 11.925], [3.809, 8.092, 15.695], [1.853, 3.685, 15.394], [7.429, 8.93, 13.915], [2.082, 3.008, 13.414], [5.989, 5.73, 12.32], [0.41, 6.412, 15.262], [7.567, 3.138, 15.306], [5.744, 4.604, 15.943], [1.734, 8.793, 15.58], [8.86, 9.047, 17.752], [1.465, 8.329, 12.222], [4.055, 3.1, 15.902], [1.678, 0.342, 15.252], [6.996, 5.728, 19.914], [7.516, 5.099, 14.389], [5.507, 8.509, 20.135], [9.427, 5.703, 14.053], [8.502, 7.684, 15.459]]}, "structure_after_r2SCAN": {"cell_angstrom": [10.5, 10.5, 29.0], "elements": "Si O O O O Si Si O O O Si O Si O O Si Si O Si Si O O O O O O O Si O O Si O O O O O O O Si O Si Si O O Si O Si O O O O Si O O O O Si O O O Si O O Si O O Si O O Si Si Si O Hf Hf O O O O O O O O Hf O Hf O O O O O Hf O Hf O Hf O O O O O Hf Hf O O Hf Hf O O O O O Hf Hf O O O O Hf Hf O O O O Hf Hf O O O O Hf Hf O O Hf Hf O Hf Hf O O O Hf O O O Yb O Yb Yb O O Yb O O O O Yb Yb In O O In O", "tags": "00000101101101110010101010110010110000110110010101101101111000011010010022122212111111222121212112212111221211122211112212211211122222211221221111111111111111111111", "positions_angstrom": [[2.89, 8.423, 5.736], [7.888, 6.806, 6.084], [8.286, 2.009, 7.062], [9.665, 8.575, 5.588], [4.387, 8.602, 5.161], [9.873, 1.047, 12.972], [6.776, 9.222, 8.618], [4.102, 3.252, 9.753], [4.253, 3.695, 13.742], [8.072, 8.752, 7.754], [5.443, 0.522, 13.994], [10.322, 4.858, 10.379], [1.938, 3.24, 6.803], [7.191, 10.318, 9.776], [8.574, 6.913, 12.811], [9.352, 6.033, 9.796], [1.843, 8.073, 8.277], [3.144, 2.26, 6.323], [0.8, 8.423, 10.81], [1.388, 6.0, 6.278], [6.138, 1.991, 10.47], [4.971, 0.527, 5.571], [2.087, 5.928, 11.472], [1.742, 9.541, 5.379], [7.894, 6.035, 10.471], [8.966, 5.626, 8.272], [10.151, 7.39, 10.263], [7.3, 6.509, 11.885], [0.643, 9.047, 7.736], [0.4, 2.81, 6.499], [0.337, 0.926, 10.085], [2.182, 4.626, 6.04], [4.052, 7.502, 11.132], [9.088, 2.153, 13.839], [7.006, 9.18, 5.326], [5.868, 2.868, 6.015], [1.496, 6.551, 7.809], [10.315, 5.756, 5.98], [2.89, 7.136, 12.202], [6.069, 8.007, 9.456], [8.16, 8.385, 6.159], [6.22, 0.473, 10.977], [6.384, 0.588, 12.595], [10.125, 0.452, 6.108], [8.85, 5.644, 6.649], [1.956, 1.334, 9.937], [0.329, 9.528, 6.198], [2.068, 8.254, 9.807], [4.987, 1.571, 8.074], [10.038, 1.586, 11.344], [0.546, 4.375, 12.952], [9.874, 1.693, 7.08], [0.235, 9.876, 10.499], [4.946, 9.942, 10.883], [2.157, 7.042, 5.301], [3.841, 0.958, 13.932], [5.342, 8.357, 10.856], [1.962, 3.482, 11.116], [5.665, 9.499, 14.52], [5.635, 9.435, 7.491], [4.702, 1.822, 6.482], [6.578, 3.609, 8.377], [3.113, 8.473, 7.353], [0.998, 4.76, 11.464], [0.982, 1.098, 13.449], [1.97, 3.516, 8.388], [2.542, 2.841, 9.731], [10.328, 1.296, 8.565], [8.047, 4.34, 6.185], [5.496, 2.671, 9.171], [7.188, 3.207, 6.907], [5.518, 9.542, 5.877], [4.214, 1.59, 21.834], [0.714, 0.12, 23.227], [9.615, 3.729, 18.171], [7.71, 1.59, 21.838], [5.959, 4.077, 23.604], [5.965, 6.518, 23.654], [4.388, 7.904, 17.665], [5.966, 9.327, 23.6], [9.146, 10.093, 13.153], [2.793, 5.498, 19.341], [9.52, 7.746, 20.071], [4.254, 7.252, 19.428], [0.668, 0.853, 18.36], [10.725, 7.941, 16.223], [0.711, 4.118, 21.646], [0.708, 6.841, 21.841], [0.719, 9.369, 21.642], [3.704, 6.835, 13.547], [2.467, 9.324, 23.598], [7.439, 5.892, 16.291], [4.211, 4.118, 21.648], [4.218, 3.988, 19.552], [0.712, 1.592, 21.84], [0.953, 6.442, 19.635], [9.307, 2.524, 19.91], [4.212, 6.839, 21.844], [9.46, 4.077, 23.602], [8.653, 1.971, 17.212], [7.716, 6.837, 21.835], [2.192, 2.075, 18.16], [5.281, 5.319, 14.115], [3.787, 3.415, 17.691], [2.466, 1.266, 23.65], [4.215, 0.12, 23.225], [1.994, 5.112, 16.376], [9.458, 6.522, 23.661], [3.735, 5.743, 15.823], [1.064, 3.69, 17.703], [9.074, 4.612, 16.416], [4.218, 9.364, 21.643], [7.712, 5.371, 23.231], [9.46, 2.707, 22.129], [9.748, 5.25, 19.411], [7.559, 6.805, 18.091], [5.457, 5.551, 19.554], [1.007, 6.715, 17.641], [7.711, 0.122, 23.229], [9.462, 7.957, 22.126], [7.88, 0.012, 18.785], [2.46, 4.074, 23.602], [9.466, 9.33, 23.594], [5.794, 2.618, 20.017], [9.625, 0.195, 17.481], [2.462, 7.955, 22.126], [6.198, 6.967, 15.092], [7.531, 3.822, 18.487], [3.048, 1.082, 16.635], [5.96, 1.27, 23.656], [5.961, 2.709, 22.129], [5.965, 7.955, 22.127], [2.456, 6.516, 23.656], [7.713, 9.367, 21.646], [0.707, 5.37, 23.232], [7.947, 8.515, 19.215], [2.712, 2.613, 19.973], [2.463, 2.708, 22.126], [4.209, 5.369, 23.234], [2.37, 7.859, 20.026], [9.46, 1.27, 23.656], [7.713, 4.115, 21.647], [7.538, 1.962, 19.333], [10.487, 10.063, 15.812], [6.111, 1.584, 15.051], [6.579, 8.057, 11.936], [4.196, 7.89, 15.626], [2.161, 3.425, 15.305], [7.756, 8.658, 13.898], [2.311, 2.851, 13.323], [6.098, 5.565, 12.312], [0.789, 6.163, 15.158], [7.84, 2.9, 15.291], [6.036, 4.326, 15.914], [2.123, 8.573, 15.562], [9.445, 8.719, 17.701], [1.602, 8.228, 12.242], [4.354, 2.762, 15.757], [1.973, 0.086, 15.105], [7.558, 5.455, 19.839], [7.722, 4.822, 14.303], [6.085, 8.057, 20.01], [9.638, 5.505, 14.093], [8.877, 7.366, 15.4]]}, "run_times": ["melt and quench of 2 cells with the learned potential PET-MAD, 64 runs (164 atoms): 4,088 to 6,541 s each on 4 vCPUs (AMD EPYC).", "r²SCAN relaxation in VASP, 127 runs (164 atoms): 902 to 9,894 s each on 16 vCPUs (AMD EPYC, Intel Xeon).", "HSE06 single point in VASP, 4 runs (164 atoms): 1,234 to 2,274 s each on 16 vCPUs (AMD EPYC).", "r²SCAN relaxation in VASP, with no result as it passed its time limit: 24,004 s on 16 vCPUs (AMD EPYC)."]}